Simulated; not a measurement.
{"formula": "Ba2YIrO6", "space_group": "Fm-3m", "property": "Raman spectrum", "method": {"name": "harmonic modes at Γ, from force constants by displacements in r²SCAN", "program": "The DFT code, with our own scripts for the modes and their symmetries", "known_error": "In our tests on 8 metals, half of 23 measured Raman lines were met within 2.1%, but three were 13 to 15% off."}, "notes": ["Only a few kinds of bond are examined in naming a mode's motion, so it may also stretch others.", "The lines' areas aren't calculated.", "Scattering by magnons is left out.", "The k-points can move a metal's low modes far: in our tests a denser mesh raised one by half in one metal, and made a large imaginary one real in another.", "The values leave out spin–orbit coupling.", "The remaining notes are on the crystal's structure and ground state.", "Without a U, r²SCAN can turn an insulating oxide or halide with moments into a metal.", "The magnetic orders were compared without spin–orbit coupling, which is strong on Ir, and can change which is lowest.", "r²SCAN can give a metal moments that are too large, or that the real one lacks, and can choose the wrong order."], "caution": "Some of these results are doubtful; see the notes after them.", "values": {"lines_allowed_by_symmetry": 4, "strongest_line_cm-1": null, "strongest_line_percent_of_area": null, "strongest_line_efficiency_1e-9_per_cm_per_sr": null, "total_efficiency_1e-9_per_cm_per_sr": null, "lines": [{"frequency_cm-1": 104, "symmetry": "T2g", "kinetic_energy_and_motion": "Ba 100%"}, {"frequency_cm-1": 344, "symmetry": "T2g", "kinetic_energy_and_motion": "O 100%; bends IrO₆ groups"}, {"frequency_cm-1": 563, "symmetry": "Eg", "kinetic_energy_and_motion": "O 100%; stretches Ir–O antisymmetrically"}, {"frequency_cm-1": 779, "symmetry": "A1g", "kinetic_energy_and_motion": "O 100%; stretches Ir–O symmetrically"}], "optical_modes_by_where_symmetry_allows_them": {"Raman": "A1g + Eg + 2T2g", "infrared": "4T1u", "neither Raman nor infrared": "T1g + T2u"}}, "structure": {"cell": {"a": 8.356}, "sites": [["Ba", "8c", 0.25, 0.25, 0.25], ["Y", "4a", 0, 0, 0], ["Ir", "4b", 0.5, 0.5, 0.5], ["O", "24e", 0.2649, 0, 0]], "relaxed_in": "r²SCAN", "starting_structure": "a calculated one from the Materials Project"}, "ground_state": {"method": "r²SCAN", "program": "dft", "energy_above_hull_meV_per_atom": 0, "magnetic_order": "ferromagnetic"}, "notes_on_the_results": {"notes": ["In r²SCAN the crystal has no gap, so any laser would be in resonance.", "A separate calculation of its harmonic spectrum, by frozen waves, found no imaginary mode at its own wavevectors.", "The remaining notes are on the crystal's structure and ground state.", "The Ir ions lie on a symmetry axis and, by a rough count from the net moment, may have their d level partly filled. Uniform strains that split it led to no clearly lower state, but no run started from a Jahn–Teller distortion that alternates from ion to ion. So r²SCAN could have missed a gap that needs such a distortion, or an order of the orbitals or charges.", "By the formula's charges, its Ir has four 5d electrons, and in an octahedron spin–orbit coupling usually leaves such an ion with no moment (J = 0). So the real crystal may well have no moments on Ir, and no order of them. In our tests K₂OsBr₆ and Ba₂YIrO₆ kept their moments even with the coupling, though both are really non-magnetic (Warzanowski et al., doi:10.1103/PhysRevB.108.125120, 2023; and Hammerath et al., arXiv:1707.06027, 2017)."]}, "run_times": {"this_property": ["r²SCAN finite-difference Γ-point phonons with their ground state (10 atoms, 9×9×9 k-mesh, spin-polarised): 2.8 min on 16 vCPUs (AMD EPYC)."]}}